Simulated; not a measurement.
{"film": "Ir", "face": "Ir(100)", "precursor": "Ir(C2H4)2(acac)", "co_reactants": ["Si2H6"], "abbreviations": {"Hacac": "acetylacetone (enol), C5H8O2", "acac": "acetylacetonate, C5H7O2"}, "about": "A calculated cycle of thermal atomic layer deposition (ALD), in growth on one face of the film itself, so it says nothing of nucleation on another material. Its values are calculated, and use a measurement only where they say so. The precursor and the process may never have been tried, and volatility wasn't calculated. * marks an adsorbed species, (g) a gas and (s) a solid. Formulas show which atoms are joined, and no multiple bonds.", "caveat": "In rev-vdW-DF2's tests of this slab with Cl, CO and an adatom, a finer k-mesh than the energies' moved an energy of adsorption by up to 0.009 eV (0.5%), a wider cell (where the site was the same) by 0.02 eV (0.9%), and more held layers by 0.06 eV (3.3%), where the percentages are of those energies' mean size. This face is as it was cut. A real clean Ir(100) takes on a denser, nearly hexagonal top layer, which many adsorbates undo, and which wasn't calculated.", "series": ["Thermal ALD on Ir(100) with Si2H6, in which the metal's precursor changes", "Thermal ALD on Ir(100) from Ir(C2H4)2(acac), in which the co-reactant changes", "Thermal ALD from Ir(C2H4)2(acac) and Si2H6, in which the film or its face changes"], "conditions": "Ir(C2H4)2(acac) at 10 Pa for 2 s, then Si2H6 at 100 Pa for 10 s, each followed by 5 s in vacuum.", "method": {"slab": "The slab was cut from the crystal at rev-vdW-DF2's lattice (a = 3.859 Å), and is 7.7 Å thick, with its lowest 60% of atoms held. In rev-vdW-DF2 its surface energy is 22% above that of the lowest face that was tried, (111).", "dft": "Plane-wave PAW DFT in our DFT code. Each adsorbed fragment and each step was calculated alone on a slab about 11 to 14 Å wide. Learned potentials proposed poses and paths, and rev-vdW-DF2 gave the structures and the adsorbates' harmonic vibrations. r²SCAN+rVV10, optB88-vdW and RPBE are single points on those. optB88-vdW is close kin to rev-vdW-DF2, so their agreement shows little. RPBE has no dispersion, and can leave a molecule unbound on those structures, which acts as a false barrier to its landing, so its kinetics means little for bulky precursors.", "network": "The steps were listed by rule: the loss of each ligand, the scissions of small fragments, chosen transfers of H and of ligands, and the ways to volatile products. A step outside that list may be faster. A metal complex or silane that any of our cycles doses is taken only in the pose in which it lands, even where a step makes it on the face. Some have a form that is lower by 0.2 to about 2 eV, so such a step can be far too slow. A larger ligand breaks down only by the one or two routes that a rough search with the learned potential PET-MAD found easiest, and takes H in one order. That choice matters: for one Ru precursor, adding other cycles' carbon fragments cut the growth 7 to 600 times, and the precursor's own deposition thousands of times.", "rates": "Harmonic transition-state theory, on the adsorbates' own modes less a saddle's lowest, with those under 50 cm⁻¹ raised to that, and ideal gases with their full entropy. There's no tunnelling, and equivalent paths count once. Diffusion and a molecule's landing in its adsorbed state are assumed to have no barrier. An atom joins or leaves a solid, with no barrier, as a bare adatom. On a flat face a lone one usually lies well above the solid, so the last ligand may leave more easily at a real step or island. A metal atom can also do so with one of the face's O, as at a kink, and in a further run with one halogen. Either can give etching, which may or may not be real. Where DFT's layers of a compound film's own elements, or of Al or Zn, gather into islands, atoms also pass straight between those and the solids, which can speed etching as well as growth, though a step's values are a lone adatom's. Other atoms first have to leave theirs.", "simulation": "Our own mean-field rate equations, with 15 sites a nm² and nothing fitted to measurements, ran from the clean face for up to 100 cycles. Residues can go on building up for thousands, so even a growth that isn't marked as still changing may later fall, or stop. By-products never return, one with a metal, Si or B but no C or H leaves no faster than its vapour pressure in that functional allows (where it isn't also a reactant, and the calculated solids and 100 Pa of O2 can make it up; RPBE's is often many powers of ten above the others', and can give false etching), and the face keeps its structure. In a cycle, residues stay on top and block the face, and a solid that their chemical potentials favour is only noted. The precursor was also run by itself, on the steps that all its cycles on this face share, and once more with its metal's carbides, nitrides, oxides and phosphides free to grow and one atomic layer of the film within reach. Any carbon of its own can also become graphite, with no barrier, in a third such run, and in no other. In those three its own O, and its N except on a nitride, are crowded as its other fragments are. No other solid has a surface of its own, so the model can miss the growth of an oxide that ends a real window. The cycles ended sooner only where they repeated exactly, or were very slow to integrate. Any others are marked as still changing if their deposit varied by over 5% plus 0.005 atoms a nm² in the last 30, unless they swing. A swing's mean can depend on the time steps. Si or B that nothing takes up stays adsorbed, so its dose limits itself by assumption. Bare foreign adatoms that are under 1e-20 a site name no solid, unless the face also holds islands of them, or bare carbon chains.", "crowding": "A fragment's binding weakens as in DFT's layers of it, or of one with the same two or more atoms other than H, and steeply beyond the densest, which a small cell can make too sharp for a large ligand. Any other, and NH3, is raised by the layer's spreading pressure times its van der Waals footprint, and if it's volatile by at most its binding. Any attraction in DFT's layers is left out, unless single atoms gather into islands. A gas with a calculated vapour pressure counts as volatile above 1e-4 Pa, a sharp switch that can itself start or stop the growth. Only this cycle's own layers lend their curves, so another cycle on this face may crowd the same fragment differently. A molecule that may lie on top of the layer takes almost no room, so one that evaporates slowly can pile up past a layer. A metal complex's saddle is raised as its reactants are, and any other by the mean of its two sides. There are no hydrogen bonds between unlike species, so NH3 and H2O are hindered too much. In 5678 of our rev-vdW-DF2 calculations of a fragment or a saddle in a layer of another, made after this rule was chosen, the mean rise was 0.52 eV, and 0.80 eV by this rule, whose mean error was 0.50 eV (77% of the rises' mean size). 40% of those layers were of O, CO, Cl or F, and 75% on pure metals. A full layer can jam, since a step's products need their whole size in it, which can give a false lack of growth. Growth can be very sensitive to those sizes: making one residue 7% smaller cut one cycle's a hundredfold, and giving fragments that differ only in H their own sizes, in place of one, moved some onsets by over 200 K, in several functionals alike. The model also assumes that H crowds only H, that bare metal atoms crowd only each other, that a co-reactant's own O, N, halogen, Si, B, Al or Zn species crowd only each other (but for O beside a halide or oxide precursor), and that all the rest crowd each other. In DFT's layers those groups do crowd each other. The assumption stands in for a real layer's defects and for reactions on top of it, so the groups' amounts can add up to more than a real face holds. One further run has a single group. Where a layer was calculated in two cells, and its lone fragment binds more strongly in the wider one than in the narrower, that gain is left out, as is any smaller repulsion."}, "checks_against_measurements": ["This model missed our pass mark against published processes (70% of each outcome right, and temperatures within 50 K, better than guessing their median and 75% in order). So did an earlier version, whose cases guided its changes. It ran at its own doses, on flat faces, and is fitted to no case, but wasn't built blind to any. Growth counted, self-limited or not, at any temperature that the paper tried, unless one foreign solid stayed favoured. The figures are rev-vdW-DF2's. Its new cases are too few for a pass. Of 6 processes that grew the metal, it grew it in 3, but all of those are just old cases with one more dose. In 6 that grew an oxide or a nitride, it grew no metal, but nothing else either. For 7 precursors, its temperatures of decomposition were a mean 219 K from the published ones (42% of the absolute temperature; +162 K with its sign), or 120 K (23%; +40 K) if their carbon can become graphite, against 85 K for guessing their median. Many of the published ones are only upper bounds, and one is disputed. On the old cases, which are no test of the changes, it grew the metal in 19 of the 24 that did (RPBE in 4, and rev-vdW-DF2 in 2 if every adsorbate crowds every other), and wrongly in 3 of the 11 that didn't. It was off by 78 K (16%; +58 K) in 18 lowest reported temperatures of growth, against 47 K for guessing, and by 267 K (50%; +255 K) in 8 of decomposition, or 126 K (24%; +37 K) with graphite, against 86 K. Temperatures outside 50 to 650 °C count as those ends, and without graphite 9 of the 15 precursors didn't decompose below 650 °C. Most of the processes that grew the metal burn the ligands of Ru, Rh or Ir, and none confirms the model's growth from a chloride, or of a silicide or an aluminide.", "The model also missed our pass mark on published processes for Co, Cu, Ni, Pt, W and four nitrides, with no silicide or aluminide among them. They were listed beforehand, but the model was then changed after runs on closely related cycles, and a few weren't calculated. In rev-vdW-DF2 it grew the metal in 13 of 15 that did (7 if every adsorbate crowds every other, and 4 in RPBE), though two of those were only a Cu precursor's own decomposition. The count stayed at 13 until more of nitrogen's steps were added, which made it 14, but that came after these results had been seen, so the gain is no test. It grew the metal in just 2 of 12 more that had been set aside as poorer tests. It grew a conducting nitride in 2 of 10 that did, and only from 450 °C. Of 28 that gave an oxide, another nitride or nothing, it wrongly grew the conductor in 11 (4 with that crowding), and nothing in 14. With O₂ or O₃ as the only co-reactant, all 12 processes of Co, Cu, Ni and W really gave oxides, but it gave the metal in 7. It was off by a mean 122 K (23% of the absolute temperature; +89 K with its sign) in 11 lowest reported temperatures of growth, most of all on the nitrides, against 79 K for guessing their median. In 11 temperatures of decomposition, many only bounds and none on Cu or Ni, it was off by 264 K (51%; +264 K), or 135 K (26%; +84 K) with graphite, against 66 K. Those figures count as 650 °C the 2 that didn't grow below that, and the 7 that didn't decompose (1 with graphite).", "Against the tabulated enthalpies of 26 whole reactions of 12 precursors (halides, carbonyls and RuO₄), for each molecule of precursor, the mean absolute error was 1.57 eV (47% of the mean size) in rev-vdW-DF2, 1.59 (47%) in r²SCAN+rVV10, 1.94 (57%) in optB88-vdW and 1.76 (52%) in RPBE. Every one was too far uphill in every method, so the methods' spread doesn't show this error. VASP repeated three of them in all but RPBE, and was a further 0.05 to 0.36 eV uphill (2% to 13% of the error). In rev-vdW-DF2, 93 differences between them of over 0.3 eV (5.1 on average) were 15% off, and 95% had the right sign. So rev-vdW-DF2 missed our pass mark (0.5 eV and 15%). For 3 that burn two precursors' ligands, the mean absolute error was 5.53 eV (8.9% of the mean size) in rev-vdW-DF2, 4.46 (7.1%) in r²SCAN+rVV10, 5.67 (9.1%) in optB88-vdW and 4.88 (7.8%) in RPBE. So rev-vdW-DF2 missed our pass mark (the same).", "Against 15 barriers of small molecules on Ru, Rh, Ir and NiAl, derived from measurements (three are those of functionals that match molecular beams, one of them RPBE), the mean absolute error was 0.41 eV (46% of the mean size) in rev-vdW-DF2, 0.50 (55%) in r²SCAN+rVV10, 0.35 (39%) in optB88-vdW and 0.16 (18%) in RPBE. On average rev-vdW-DF2 put the 7 from the gas 0.56 eV (77%) too low, the 5 splittings on the surface 0.29 eV (31%) too low and the 3 recombinations 0.28 eV (22%) too high. In rev-vdW-DF2, 29 differences between them of over 0.2 eV (0.87 on average) were 58% off, and 86% had the right sign. So rev-vdW-DF2 missed our pass mark (0.2 eV and 25%, with differences under 50% off and 85% right in sign). RPBE met it. Trends between faces are barely tested. No measured case had a halogen, a precursor or a large ligand, or was on Mo or a silicide.", "Against 9 binding energies of H, O and small molecules on Ru, Rh and Ir, derived from measurements, the mean absolute error was 0.33 eV (29% of the mean size) in rev-vdW-DF2, 0.49 (43%) in r²SCAN+rVV10, 0.33 (29%) in optB88-vdW and 0.29 (25%) in RPBE. In rev-vdW-DF2, all of them were too strong. RPBE's error is mostly that of NH₃ and two alkanes, which it binds too weakly or not at all. In rev-vdW-DF2, 7 differences between them of over 0.2 eV (0.61 on average) were 25% off, and 100% had the right sign. So rev-vdW-DF2 missed our pass mark (0.2 eV and 25%, with differences under 50% off and 85% right in sign). Trends between faces are barely tested. No measured case had a halogen, a precursor or a large ligand, or was on Mo or a compound."], "this_network": {"fragments": 82, "steps": {"with a saddle": 103, "with no saddle on their lowest proposed path": 5, "with an estimated top": 2, "dropped, since a fragment of theirs falls apart by itself": 6, "left out for want of a value": 1}, "layers": 14, "left_out": ["C2H5* → CH3* + CH2*"]}, "how_steps_are_given": "Each functional's list is the reaction energy and the barrier (electronic, in eV), and log10 of the rate constant per second at 200, 300 and 400 °C. All are for the bare face, and count from reactants that lie apart, so crowding changes them. A rate is the constant times each reactant's coverage, and a landing's is for one site at its dose's pressure. The bonds and the prefactor are rev-vdW-DF2's, and the prefactor goes with the electronic barrier at 300 °C. The lists of fastest steps rank only scissions, chosen transfers and desorption, and not additions or most other reverse steps, which may be faster.", "cycle": {"simulation": "rev-vdW-DF2's at 400 °C", "outcome": "no growth of Ir, with solid SiC favoured", "route": "A closed route for one unit of film, which doesn't run at any useful rate. It's pieced together from the commonest steps in any of that simulation's cycles, with a preference for taking up a co-reactant and for ordinary by-products. On balance this route takes up no Si2H6.", "net": {"reaction": "Ir(C2H4)2(acac)(g) → Ir(s) + C2H4(g) + 5/2 C2H2(g) + 2 CO(g) + 3 H2(g)", "electronic energy, and free energy at 200, 300 and 400 °C with each gas at 1 bar, in eV": {"rev-vdW-DF2": [8.6, 2.3, 1.2, 0.1], "r²SCAN+rVV10": [9.4, 3.1, 2.01, 0.9], "optB88-vdW": [8.41, 2.11, 1.01, -0.09], "RPBE": [7.53, 1.23, 0.13, -0.97]}, "agreement": "The functionals agree on the sign at 300 °C, where they differ by up to 1.88 eV, or 173% of its mean size.", "by_other_methods": {"about": "Enthalpy at 298 K, partly from measurement. The gases and the solid's free atoms are in each method, in Gaussians, with rev-vdW-DF2's vibrations. The atoms condense by their elements' measured enthalpies of sublimation (CRC Handbook, 2000), and a compound forms from its elements in rev-vdW-DF2. It has no spin–orbit coupling, whose lowering of a heavy atom would put deposition further downhill. No rate or simulation uses it. Against the tabulated enthalpies of 12 reductions of gaseous halides and oxides by H₂, the mean absolute error was 0.46 eV (20% of the mean size) in ωB97M-V, 0.55 (23%) in ωB97M(2) and 0.35 (15%) in CCSD(T). So ωB97M-V missed our pass mark (0.5 eV and 15%). On the 26 reactions by which the slabs' methods were checked, the mean absolute error was 0.72 eV (21% of the mean size) in ωB97M-V, 0.85 (25%) in ωB97M(2) and 0.32 (9.4%) in CCSD(T). On the 3 that burn ligands, the mean absolute error was 1.68 eV (2.7% of the mean size) in ωB97M-V, 1.68 (2.7%) in ωB97M(2) and 0.32 (2.1%) in CCSD(T) (on the 1 that gave a value). No scored case had Rh or Ir.", "enthalpy_at_25_°C_eV": {"CCSD(T)": 6.79, "ωB97M-V": 6.96, "ωB97M(2)": 7.51}}}, "doses": [{"dose": "Ir(C2H4)2(acac)", "sum": "Ir(C2H4)2(acac)(g) → Ir(s) + C2H4(g) + 5/2 C2H2(g) + 2 CO(g) + 3 H2(g)", "steps": [{"step": "Ir(C2H4)2(acac)(g) → Ir(C2H4)2(acac)*", "rev-vdW-DF2": [-3.59, 0.0, 3.6, 3.6, 3.6], "r²SCAN+rVV10": [-4.29, 0.0, 3.6, 3.6, 3.6], "optB88-vdW": [-3.46, 0.0, 3.6, 3.6, 3.6], "RPBE": [-0.67, 0.0, 3.6, 2.8, 1.9]}, {"step": "Ir(C2H4)2(acac)* → Ir(CH2CH)(C2H4)(acac)* + H*, with no saddle by assumption", "note": "Many starts of Ir(C2H4)2(acac)* fell apart as they relaxed on the learned potential PET-MAD, so the simulation lets it split and rejoin with no saddle, beside any path that has one. DFT didn't test that.", "reaction_energy_eV": {"rev-vdW-DF2": -1.26, "r²SCAN+rVV10": -1.39, "optB88-vdW": -1.16, "RPBE": -1.19}}, {"step": "Ir(CH2CH)(C2H4)(acac)* → Ir(CH2CH)(acac)* + C2H4*", "note": "Its top is the highest of several saddles.", "rev-vdW-DF2": [-0.13, 6.9, 7.9, 8.7], "r²SCAN+rVV10": [-0.19, 0.64, 6.2, 7.4, 8.2], "optB88-vdW": [-0.1, 0.53, 7.3, 8.3, 9.0], "RPBE": [-0.11, 0.64, 6.1, 7.3, 8.1], "bonds_at_the_saddle": "Ir–C 2.13 Å", "log10_prefactor": 13.0}, {"step": "Ir(CH2CH)(acac)* → Ir(acac)* + CH2CH*", "rev-vdW-DF2": [-0.27, 0.72, 7.0, 8.3, 9.2], "r²SCAN+rVV10": [-0.29, 0.78, 6.4, 7.8, 8.8], "optB88-vdW": [-0.19, 0.69, 7.3, 8.6, 9.4], "RPBE": [-0.1, 0.55, 8.9, 9.8, 10.5], "bonds_at_the_saddle": "Ir–C 2.45 Å", "log10_prefactor": 14.7}, {"step": "Ir(acac)* → Ir(CH3C(O)CHC(CH2)O)* + H*", "rev-vdW-DF2": [-0.5, 0.59, 7.9, 8.8, 9.4], "r²SCAN+rVV10": [-0.65, 8.1, 9.0, 9.5], "optB88-vdW": [-0.48, 0.68, 7.0, 8.0, 8.7], "RPBE": [-0.4, 0.7, 6.7, 7.8, 8.6], "bonds_at_the_saddle": "C–H 1.44 Å", "log10_prefactor": 14.0}, {"step": "Ir(CH3C(O)CHC(CH2)O)* → Ir* + CH3C(O)CHC(CH2)O*", "rev-vdW-DF2": [0.03, 0.71, 5.3, 6.6, 7.5], "r²SCAN+rVV10": [0.0, 0.73, 5.0, 6.3, 7.3], "optB88-vdW": [0.08, 0.69, 5.4, 6.7, 7.6], "RPBE": [0.24, 0.73, 5.0, 6.3, 7.3], "bonds_at_the_saddle": "Ir–O 3.24 Å", "log10_prefactor": 12.8}, {"step": "CH3C(O)CHC(CH2)O* → CH2C(O)CHC(CH2)O* + H*", "rev-vdW-DF2": [-0.48, 0.58, 8.0, 8.9, 9.6], "r²SCAN+rVV10": [-0.62, 0.52, 8.6, 9.4, 10.0], "optB88-vdW": [-0.43, 0.65, 7.3, 8.4, 9.1], "RPBE": [-0.36, 0.66, 7.2, 8.2, 9.0], "bonds_at_the_saddle": "C–H 1.30 Å", "log10_prefactor": 14.1}, {"step": "CH2C(O)CHC(CH2)O* → CH2C(O)CHC(CH)O* + H*", "rev-vdW-DF2": [-0.07, 0.61, 7.9, 8.8, 9.5], "r²SCAN+rVV10": [-0.11, 0.63, 7.7, 8.7, 9.4], "optB88-vdW": [0.02, 0.7, 6.9, 8.0, 8.8], "RPBE": [-0.08, 0.6, 8.0, 8.9, 9.5], "bonds_at_the_saddle": "C–H 1.48 Å", "log10_prefactor": 14.2}, {"step": "CH2C(O)CHC(CH)O* → CHC(O)CHC(CH)O* + H*", "rev-vdW-DF2": [-0.12, 0.56, 8.4, 9.2, 9.8], "r²SCAN+rVV10": [-0.15, 0.59, 8.1, 9.0, 9.6], "optB88-vdW": [-0.04, 0.66, 7.4, 8.4, 9.1], "RPBE": [-0.14, 0.55, 8.6, 9.4, 9.9], "bonds_at_the_saddle": "C–H 1.48 Å", "log10_prefactor": 14.2}, {"step": "CHC(O)CHC(CH)O* → CHC(O)CC(CH)O* + H*", "note": "Its lowest proposed path had no saddle. Any further barrier is the height of a pose on that path over the lowest one.", "rev-vdW-DF2": [-0.39, 9.4, 10.3, 10.9], "r²SCAN+rVV10": [-0.35, 0.65, 8.4, 9.5, 10.3], "optB88-vdW": [-0.41, 0.55, 9.5, 10.4, 11.0], "RPBE": [-0.75, 0.19, 13.0, 13.1, 13.1], "log10_prefactor": 15.2}, {"step": "CHC(O)CC(CH)O* → CHC(O)CCO* + CH*", "rev-vdW-DF2": [-0.16, 0.84, 5.0, 6.5, 7.6], "r²SCAN+rVV10": [-0.24, 0.83, 5.1, 6.6, 7.6], "optB88-vdW": [-0.07, 0.82, 5.2, 6.7, 7.7], "RPBE": [-0.16, 0.84, 4.9, 6.5, 7.5], "bonds_at_the_saddle": "C–C 2.19 Å", "log10_prefactor": 13.9}, {"step": "CHC(O)CCO* → CHC(C)O* + CO*", "rev-vdW-DF2": [-0.79, 0.41, 9.1, 9.9, 10.4], "r²SCAN+rVV10": [-0.94, 0.37, 9.5, 10.2, 10.7], "optB88-vdW": [-0.84, 0.41, 9.2, 9.9, 10.4], "RPBE": [-0.95, 0.41, 9.1, 9.8, 10.4], "bonds_at_the_saddle": "C–C 1.88 Å", "log10_prefactor": 13.5}, {"step": "CHC(C)O* → CCO* + CH*", "rev-vdW-DF2": [-1.02, 0.78, 5.9, 7.3, 8.3], "r²SCAN+rVV10": [-1.13, 0.82, 5.5, 7.0, 8.0], "optB88-vdW": [-0.9, 0.75, 6.2, 7.6, 8.5], "RPBE": [-0.99, 0.79, 5.8, 7.2, 8.2], "bonds_at_the_saddle": "C–C 2.17 Å", "log10_prefactor": 14.2}, {"step": "C2H4* → C2H4(g)", "rev-vdW-DF2": [1.68, 1.68, -0.7, 2.3, 4.4], "r²SCAN+rVV10": [1.92, 1.92, -3.2, 0.2, 2.6], "optB88-vdW": [1.63, 1.63, -0.1, 2.8, 4.8], "RPBE": [0.92, 0.92, 7.4, 9.0, 10.1], "log10_prefactor": 17.1}, {"step": "CH2CH* → C2H2* + H*", "rev-vdW-DF2": [-0.76, 0.27, 10.6, 11.0, 11.4], "r²SCAN+rVV10": [-0.83, 0.22, 11.0, 11.4, 11.7], "optB88-vdW": [-0.77, 0.27, 10.5, 11.0, 11.3], "RPBE": [-0.74, 0.26, 10.6, 11.1, 11.4], "bonds_at_the_saddle": "C–H 1.44 Å", "log10_prefactor": 13.4}, {"step": "CCO* → CO* + C*", "rev-vdW-DF2": [-0.96, 0.61, 6.7, 7.8, 8.5], "r²SCAN+rVV10": [-1.12, 0.61, 6.7, 7.8, 8.5], "optB88-vdW": [-0.95, 0.65, 6.3, 7.4, 8.2], "RPBE": [-1.0, 0.6, 6.8, 7.8, 8.5], "bonds_at_the_saddle": "C–C 1.79 Å", "log10_prefactor": 13.1}, {"step": "CO* → CO(g)", "times": "2", "rev-vdW-DF2": [2.24, 2.24, -7.5, -3.5, -0.7], "r²SCAN+rVV10": [2.48, 2.48, -10.0, -5.6, -2.5], "optB88-vdW": [2.2, 2.2, -7.1, -3.2, -0.4], "RPBE": [1.87, 1.87, -3.6, -0.3, 2.0], "log10_prefactor": 16.2}, {"step": "CH* → C* + H*", "times": "2", "rev-vdW-DF2": [0.09, 1.03, 3.5, 5.2, 6.5], "r²SCAN+rVV10": [0.01, 1.06, 3.3, 5.0, 6.3], "optB88-vdW": [0.13, 1.09, 2.9, 4.8, 6.1], "RPBE": [0.14, 1.08, 3.0, 4.8, 6.1], "bonds_at_the_saddle": "C–H 1.46 Å", "log10_prefactor": 14.3}, {"step": "2 C* → C2*", "times": "3/2", "rev-vdW-DF2": [1.23, 2.39, -12.5, -8.1, -4.9], "r²SCAN+rVV10": [1.4, 2.52, -14.0, -9.3, -5.9], "optB88-vdW": [1.07, 2.22, -10.7, -6.5, -3.6], "RPBE": [1.23, 2.37, -12.3, -7.9, -4.8], "bonds_at_the_saddle": "C–C 2.08 Å", "log10_prefactor": 12.9}, {"step": "C2* + H* → CHC*", "times": "3/2", "rev-vdW-DF2": [-0.73, 0.61, 6.5, 7.7, 8.5], "r²SCAN+rVV10": [-0.7, 0.67, 5.8, 7.1, 8.0], "optB88-vdW": [-0.73, 0.62, 6.4, 7.6, 8.4], "RPBE": [-0.8, 0.6, 6.6, 7.7, 8.5], "bonds_at_the_saddle": "C–H 1.58 Å", "log10_prefactor": 13.0}, {"step": "CHC* + H* → C2H2*", "times": "3/2", "rev-vdW-DF2": [-0.21, 0.73, 5.1, 6.5, 7.4], "r²SCAN+rVV10": [-0.11, 0.81, 4.2, 5.8, 6.8], "optB88-vdW": [-0.27, 0.73, 5.1, 6.5, 7.4], "RPBE": [-0.26, 0.72, 5.2, 6.6, 7.5], "bonds_at_the_saddle": "C–H 1.47 Å", "log10_prefactor": 12.9}, {"step": "C2H2* → C2H2(g)", "times": "5/2", "rev-vdW-DF2": [3.71, 3.71, -21.8, -15.0, -10.3], "r²SCAN+rVV10": [4.03, 4.03, -25.2, -17.8, -12.7], "optB88-vdW": [3.55, 3.55, -20.1, -13.6, -9.0], "RPBE": [2.96, 2.96, -13.8, -8.4, -4.6], "log10_prefactor": 17.6}, {"step": "2 H* → H2*, with no saddle by assumption", "times": "3", "note": "Many starts of H2* fell apart as they relaxed on the learned potential PET-MAD, so the simulation lets it split and rejoin with no saddle, beside any path that has one. DFT didn't test that.", "reaction_energy_eV": {"rev-vdW-DF2": 1.24, "r²SCAN+rVV10": 1.51, "optB88-vdW": 1.13, "RPBE": 1.04}}, {"step": "H2* → H2(g)", "times": "3", "rev-vdW-DF2": [0.05, 0.05, 11.7, 11.6, 11.6], "r²SCAN+rVV10": [0.07, 0.07, 11.5, 11.5, 11.4], "optB88-vdW": [0.06, 0.06, 11.5, 11.5, 11.5], "RPBE": [-0.03, 0.0, 12.6, 12.3, 12.2], "log10_prefactor": 12.1}, {"step": "Ir* → Ir(s)", "reaction_energy_eV": {"rev-vdW-DF2": -0.85, "r²SCAN+rVV10": -0.91, "optB88-vdW": -0.74, "RPBE": -0.7}}]}]}, "competing_reactions": {"fastest_steps_of_each_reactant_and_ligand": {"Ir(C2H4)2(acac)*": [{"step": "Ir(C2H4)2(acac)* → Ir(CH2CH)(C2H4)(acac)* + H*, with no saddle by assumption", "values": "as above"}, {"step": "Ir(C2H4)2(acac)* → Ir(C2H4)(acac)* + C2H4*", "rev-vdW-DF2": [-1.24, 0.16, 11.7, 12.0, 12.2], "r²SCAN+rVV10": [-1.31, 0.19, 11.3, 11.7, 12.0], "optB88-vdW": [-1.21, 0.15, 11.8, 12.1, 12.3], "RPBE": [-1.39, 0.16, 11.7, 12.0, 12.2], "bonds_at_the_saddle": "Ir–C 2.31 Å", "log10_prefactor": 13.4}, {"step": "Ir(C2H4)2(acac)* → Ir(C2H4)2* + acac*", "note": "Its top is the highest of several saddles.", "rev-vdW-DF2": [-1.17, 0.28, 10.8, 11.3, 11.6], "r²SCAN+rVV10": [-1.24, 0.29, 10.7, 11.2, 11.5], "optB88-vdW": [-1.1, 0.28, 10.9, 11.3, 11.7], "RPBE": [-1.34, 0.21, 11.5, 11.9, 12.1], "bonds_at_the_saddle": "Ir–O 2.42 Å", "log10_prefactor": 13.7}, {"step": "Ir(C2H4)2(acac)* → Ir(C2H4)2(acac)(g)", "rev-vdW-DF2": [3.59, 3.59, -18.5, -11.7, -7.1], "r²SCAN+rVV10": [4.29, 4.29, -25.9, -17.9, -12.3], "optB88-vdW": [3.46, 3.46, -17.1, -10.6, -6.1], "RPBE": [0.67, 0.67, 12.6, 13.1, 13.1], "log10_prefactor": 19.8}], "C2H4*": [{"step": "C2H4* → CH2CH* + H*", "rev-vdW-DF2": [-0.41, 0.29, 11.2, 11.4, 11.5], "r²SCAN+rVV10": [0.18, 12.3, 12.3, 12.3], "optB88-vdW": [-0.24, 0.45, 9.4, 10.0, 10.3], "RPBE": [-0.2, 0.47, 9.2, 9.8, 10.2], "bonds_at_the_saddle": "C–H 1.47 Å", "log10_prefactor": 13.9}, {"step": "C2H4* → 2 CH2*", "rev-vdW-DF2": [-0.02, 1.13, 1.7, 3.7, 5.1], "r²SCAN+rVV10": [-0.1, 1.11, 2.0, 3.9, 5.3], "optB88-vdW": [0.02, 1.21, 1.0, 3.1, 4.6], "RPBE": [0.04, 1.25, 0.5, 2.7, 4.2], "bonds_at_the_saddle": "C–C 1.98 Å", "log10_prefactor": 13.7}, {"step": "C2H4* → C2H4(g)", "values": "as above"}], "acac*": [{"step": "acac* → CH3C(CH)O* + CH3CO*", "rev-vdW-DF2": [-0.74, 0.41, 9.0, 9.8, 10.3], "r²SCAN+rVV10": [-0.91, 0.4, 9.1, 9.8, 10.4], "optB88-vdW": [-0.71, 0.41, 9.0, 9.7, 10.3], "RPBE": [-0.7, 0.35, 9.7, 10.3, 10.8], "bonds_at_the_saddle": "C–C 1.95 Å", "log10_prefactor": 13.4}, {"step": "acac* → CH3C(O)CHC(CH2)O* + H*", "rev-vdW-DF2": [-0.56, 0.52, 7.8, 8.6, 9.1], "r²SCAN+rVV10": [-0.78, 0.38, 9.3, 9.8, 10.2], "optB88-vdW": [-0.48, 0.62, 6.8, 7.7, 8.4], "RPBE": [-0.16, 0.88, 4.0, 5.4, 6.4], "bonds_at_the_saddle": "C–H 1.34 Å", "log10_prefactor": 13.1}]}, "the_precursor_alone": {"about": "One dose and purge of the precursor on the clean face at 400 °C, in rev-vdW-DF2's simulation.", "gases_given_off_less_taken_up_per_nm2": {"H2(g)": 8.4, "CO(g)": 1.9, "Ir(C2H4)2(acac)(g)": -1.4, "H2O(g)": 0.4, "C2H4(g)": 0.35, "C2H2(g)": 0.34, "CO2(g)": 0.26}, "left_on_each_nm2": {"C*": 4.3, "CHC*": 1.7, "C2*": 0.75}, "doubt": "For its gases to leave at 400 °C, the model's crowding has to weaken their binding: C2H2's by at least 1.2 eV. On a real face they may stay, or react in another way.", "one_of_its_routes": "Ir(C2H4)2(acac)(g) → Ir(s) + 2 CO(g) + 13/2 H2(g) + 2 CHC* + 3 C*", "steps": [{"step": "Ir(C2H4)2(acac)(g) → Ir(C2H4)2(acac)*", "values": "as above"}, {"step": "Ir(C2H4)2(acac)* → Ir(CH2CH)(C2H4)(acac)* + H*, with no saddle by assumption", "values": "as above"}, {"step": "Ir(CH2CH)(C2H4)(acac)* → Ir(CH2CH)(acac)* + C2H4*", "values": "as above"}, {"step": "Ir(CH2CH)(acac)* → Ir(acac)* + CH2CH*", "values": "as above"}, {"step": "Ir(acac)* → Ir(CH3C(O)CHC(CH2)O)* + H*", "values": "as above"}, {"step": "Ir(CH3C(O)CHC(CH2)O)* → Ir* + CH3C(O)CHC(CH2)O*", "values": "as above"}, {"step": "CH3C(O)CHC(CH2)O* → CH2C(O)CHC(CH2)O* + H*", "values": "as above"}, {"step": "CH2C(O)CHC(CH2)O* → CH2C(O)CHC(CH)O* + H*", "values": "as above"}, {"step": "CH2C(O)CHC(CH)O* → CHC(O)CHC(CH)O* + H*", "values": "as above"}, {"step": "CHC(O)CHC(CH)O* → CHC(O)CC(CH)O* + H*", "values": "as above"}, {"step": "CHC(O)CC(CH)O* → CHC(O)CCO* + CH*", "values": "as above"}, {"step": "CHC(O)CCO* → CHC(C)O* + CO*", "values": "as above"}, {"step": "CHC(C)O* → CCO* + CH*", "values": "as above"}, {"step": "C2H4* → CH2CH* + H*", "values": "as above"}, {"step": "CH2CH* → C2H2* + H*", "times": "2", "values": "as above"}, {"step": "CCO* → CO* + C*", "values": "as above"}, {"step": "C2H2* → CHC* + H*", "times": "2", "rev-vdW-DF2": [0.21, 0.94, 4.5, 6.1, 7.2], "r²SCAN+rVV10": [0.11, 0.92, 4.7, 6.2, 7.3], "optB88-vdW": [0.27, 1.0, 3.9, 5.6, 6.8], "RPBE": [0.26, 0.98, 4.1, 5.7, 6.9], "bonds_at_the_saddle": "C–H 1.47 Å", "log10_prefactor": 14.3}, {"step": "CO* → CO(g)", "times": "2", "values": "as above"}, {"step": "CH* → C* + H*", "times": "2", "values": "as above"}, {"step": "2 H* → H2*, with no saddle by assumption", "times": "13/2", "values": "as above"}, {"step": "H2* → H2(g)", "times": "13/2", "values": "as above"}, {"step": "Ir* → Ir(s)", "values": "as above"}]}, "by_thermodynamics": {"about": "Each reactant's most favourable overall reaction by itself or with the film, whatever its rate, among the calculated solids and this network's gases, by rev-vdW-DF2's free energy at 300 °C.", "Ir(C2H4)2(acac)": {"reaction": "Ir(C2H4)2(acac)(g) → Ir(s) + 17/4 C(s) + CO2(g) + 15/4 CH4(g)", "electronic energy, and free energy at 200, 300 and 400 °C with each gas at 1 bar, in eV": {"rev-vdW-DF2": [-4.35, -6.82, -7.28, -7.73], "r²SCAN+rVV10": [-4.37, -6.84, -7.31, -7.76], "optB88-vdW": [-4.28, -6.75, -7.21, -7.66], "RPBE": [-4.21, -6.68, -7.14, -7.59]}, "agreement": "The functionals agree on the sign at 300 °C, where they differ by up to 0.17 eV, or 2% of its mean size."}, "Si2H6": {"reaction": "6 Ir(s) + Si2H6(g) → 2 Ir3Si(s) + 3 H2(g)", "electronic energy, and free energy at 200, 300 and 400 °C with each gas at 1 bar, in eV": {"rev-vdW-DF2": [-3.38, -4.38, -4.56, -4.74], "r²SCAN+rVV10": [-3.64, -4.63, -4.82, -5.0], "optB88-vdW": [-3.03, -4.03, -4.21, -4.39], "RPBE": [-3.05, -4.04, -4.22, -4.41]}, "agreement": "The functionals agree on the sign at 300 °C, where they differ by up to 0.61 eV, or 14% of its mean size."}}, "decomposition_in_the_gas": {"method": "Single points in Gaussian bases in our DFT code, on PBE0-D3(BJ) structures, for the single steps that a search with the learned potential OrbMol-v2 found likeliest. Saddles have transition-state theory's rates, and bonds that break without one a ceiling, from rejoining at every collision. The rates are for 10 Pa of the vapour in 100 Pa of N2, and are forward ones alone, so less is lost where the products rejoin. Surfaces, chains and routes of several steps aren't counted, and can be far faster. Against 5 measured rates of silanes' and aluminium alkyls' eliminations at high pressure, the rates were off by a mean factor of 18.1 in ωB97M-V, 19.8 in PBE0-D3(BJ) and 86.0 in r²SCAN-D4. As free-energy barriers, in ωB97M-V, 8 differences between them of over 0.2 eV (0.68 on average) were 29% off, and 100% had the right sign. So ωB97M-V missed our pass mark (tenfold, with differences under 50% off and 85% right in sign). No transition metal's rate was checked, nor the slowing at low pressure. These rates aren't in the simulation.", "Ir(C2H4)2(acac)": {"no_result": "It isn't given here."}, "Si2H6": {"fastest_at_400_°C": "Si2H6 → SiH4 + SiH2", "doubts": ["Some of these results are doubtful; see the notes after them."], "log10 of the calculated channels' forward rate per second at 200, 300 and 400 °C": {"ωB97M-V": [-7.6, -3.8, -1.2], "PBE0-D3(BJ)": [-9.8, -5.4, -2.5], "r²SCAN-D4": [-9.9, -5.5, -2.6], "ωB97M(2)": [-8.0, -4.1, -1.5], "CCSD(T)": [-8.0, -4.1, -1.5]}, "notes_on_the_results": {"doubts": ["This molecule is one of the check's. At 327 °C and high pressure, ωB97M-V's rate for single molecules is 25 times too fast."]}}}}, "simulated_growth": {"about": "Simulated every 25 °C. Growth is the metal's atoms a nm² in the last cycle, and counts from 0.15. It's unlimited, as in chemical vapour deposition, if it's over 30 or if a dose of the precursor by itself still deposits over a quarter as much after 200 to 1,900 s of it, on the shared steps, which lack any traps or routes that this cycle's add. That deposit may then still be changing, by tenfold or more. What one reactant deposits otherwise is named at about that share, and etching is a net loss of the metal. Such rates assume an endless supply of gas. Self-limited growth needn't be saturated, since the cycle may clear the residues that stop a reactant by itself. A window is where growth is self-limited, the metal's share of the deposit is within 9 at.% of the film's, the precursor doesn't go on depositing with its residues, and no foreign solid is named. One is named only if it's favoured at the end of every dose (in unlimited growth, of the precursor's), among the elements and the incomplete set of compounds, nearly all binary, that were calculated. The face also has to hold over one atom a nm² of each of its foreign elements, even if only in whole ligands, so a solid may be favoured within a window too. Of several, the one that gains most for each of its atoms is named, though another may be more stable. All four functionals put every checked deposition from a halide, a carbonyl or RuO4 too far uphill, by about half of its enthalpy's mean size, so a lack of growth, or etching, may be false even where they agree.", "doubt": "As the precursor lands, a ligand already lets go of much of its hold on the metal, so its binding includes that, and its first barriers aren't those of the whole molecule. Whether a search finds such a form is partly chance, and can make similar precursors' binding differ by over 2 eV. The precursor's carbon has no sink in the model's main runs, so any that stays shuts the face, and limits the growth by assumption. A lack of deposition by the precursor alone, or a window's upper end, is therefore no sign that it's stable. In the other limit, if its carbon can also become graphite with no barrier, which may be too easy, the precursor alone first goes on depositing at 175 °C in rev-vdW-DF2. Only bare C atoms and chains become graphite, so any other fragments can jam the face, and delay that by over 100 K.", "rev-vdW-DF2": {"outcomes": {"50 to 125 °C": "no growth of Ir, with solid SiO2 favoured", "150 to 650 °C": "no growth of Ir, with solid SiC favoured"}, "°C": [100, 150, 200, 250, 300, 350, 400], "Ir in a cycle": [0, 0, 0, 0, 0, 0, 0], "Ir from the precursor alone, with no sink for its carbon": [0, 0, 0, 0, 0, 0, 0], "Ir from the precursor alone, if its residues can form solids, and its carbon graphite, with no barrier": [0, 0.046, 5.9, 26, 160, 2000, 14000], "C left in broken ligands by its first dose": [13, 13, 12, 10, 10, 10, 9.3], "at_400_°C_where_the_cycles_give_no_growth": {"left_on_each_nm2": {"Si*": 17, "C*": 5.7, "C2*": 1.1}}}, "r²SCAN+rVV10": {"outcomes": {"50 to 175 °C": "no growth of Ir, with solid SiO2 favoured", "200 to 650 °C": "no growth of Ir, with solid SiC favoured"}, "°C": [100, 150, 200, 250, 300, 350, 400], "Ir in a cycle": [0, 0, 0, 0, 0, 0, 0], "Ir from the precursor alone, with no sink for its carbon": [0, 0, 0, 0, 0, 0, 0], "Ir from the precursor alone, if its residues can form solids, and its carbon graphite, with no barrier": [0, 0.044, 0.81, 10, 25, 170, 2200], "C left in broken ligands by its first dose": [14, 14, 14, 12, 10, 10, 10], "at_400_°C_where_the_cycles_give_no_growth": {"left_on_each_nm2": {"Si*": 17, "C*": 5.0, "C2*": 1.0, "CHC*": 0.77}}}, "optB88-vdW": {"outcomes": {"50 to 125 °C": "no growth of Ir, with solid SiO2 favoured", "150 to 650 °C": "no growth of Ir, with solid SiC favoured"}, "°C": [100, 150, 200, 250, 300, 350, 400], "Ir in a cycle": [0, 0, 0, 0, 0, 0, 0], "Ir from the precursor alone, with no sink for its carbon": [0, 0, 0, 0, 0, 0, 0], "Ir from the precursor alone, if its residues can form solids, and its carbon graphite, with no barrier": [0, 0.019, 5.1, 14, 26, 250, 2800], "C left in broken ligands by its first dose": [12, 12, 11, 11, 11, 11, 9.0], "at_400_°C_where_the_cycles_give_no_growth": {"left_on_each_nm2": {"Si*": 17, "C*": 5.7, "C2*": 1.1}, "most_limiting_step": "Ir(C2H4)2(acac)* → Ir(CH3C(O)CHC(CH2)O)(C2H4)2* + H*, in the dose and purge of Ir(C2H4)2(acac). Its barrier on the bare face is 0.69 eV. Made ten times faster both ways, it raises the growth a few cycles later from 2.7e-08 to 2.5e-07, the most of 26 tried that pile up no residue. Over the last 20 of 200 more cycles the mean growth is 2.6e-07 with that haste, and 2.8e-08 without."}}, "RPBE": {"outcomes": {"50 to 75 °C": "no growth of Ir, with solid SiO2 favoured", "100 to 650 °C": "no growth of Ir, with solid Ir3Si4 favoured"}, "°C": [100, 150, 200, 250, 300, 350, 400], "Ir in a cycle": [0, 0, 0, 0, 0, 0, 0], "Ir from the precursor alone, with no sink for its carbon": [0, 0, 0, 0, 0, 0, 0], "Ir from the precursor alone, if its residues can form solids, and its carbon graphite, with no barrier": [0, 0.02, 0.11, 0.076, 0.051, 0.039, 0.033], "C left in broken ligands by its first dose": [8.3, 7.5, 7.1, 6.2, 5.0, 3.8, 3.6], "at_400_°C_where_the_cycles_give_no_growth": {"left_on_each_nm2": {"Si*": 17, "C*": 6.7}, "most_limiting_step": "The face is still slowly filling with C, of which the doses remove less than they bring."}}, "rev-vdW-DF2, if every adsorbate crowds every other": {"50 to 150 °C": "no growth of Ir, with solid SiO2 favoured", "175 to 200 °C": "no growth of Ir, with solid C favoured", "225 to 650 °C": "no growth of Ir, with solid IrSi favoured"}}, "one_simulated_cycle": {"about": "Cycle 100 of rev-vdW-DF2's simulation at 400 °C, on each nm². Only the largest amounts are given.", "doses": [{"dose": "Ir(C2H4)2(acac)", "gases_given_off_less_taken_up": {}, "left_after_its_purge": {"Si*": 17, "C*": 5.7, "C2*": 1.1}}, {"dose": "Si2H6", "gases_given_off_less_taken_up": {}, "left_after_its_purge": {"Si*": 17, "C*": 5.7, "C2*": 1.1}}]}, "simulated_window_up_to_400_°C": {"rev-vdW-DF2": "none", "r²SCAN+rVV10": "none", "optB88-vdW": "none", "RPBE": "none", "agreement": "No functional has one.", "rev-vdW-DF2, if every adsorbate crowds every other": "none", "rev-vdW-DF2, if the steps whose tops weren't found have no barrier": "none"}}